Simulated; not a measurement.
{"formula": "CsSbS6", "space_group": "P2_1/c", "property": "electronic permittivity and Born charges", "method": {"name": "HSE06 perturbation theory, with the ions held, on the structure from r²SCAN+rVV10", "program": "dft", "known_error": "In our tests of HSE06 on 19 crystals without moments, the electronic permittivity was typically 2% from the measured one, and at worst 35% too low."}, "notes": ["The indices and the reflectance, at normal incidence, hold well below the gap and above the vibrations, and the polarisability is by Clausius and Mossotti's relation. A single permittivity is a mean over directions, and the single index and the reflectance follow from the mean electronic permittivity. The principal indices are listed lowest first, and the birefringence is their spread.", "Tensors have x along a and y in the plane of a and b, and a Born tensor is that of the atom at its site's listed position, with a row for each direction of the field. An element's sites are numbered in the structure's order.", "The structure's stability wasn't tested in HSE06.", "The values leave out spin–orbit coupling.", "The remaining notes are on the crystal's structure and ground state.", "The gap in r²SCAN+rVV10 is typically 20 to 30% too narrow, by our tests."], "caution": "Some of these results are doubtful; see the notes after them.", "values": {"electronic_permittivity": 4.88, "refractive_index": 2.21, "principal_refractive_indices": [2.047, 2.241, 2.329], "birefringence": 0.283, "reflectance_below_the_gap": 0.142, "electronic_polarisability_Å3_per_formula_unit": 30.7, "electronic_permittivity_tensor": [[5.25, 0, -0.2], [0, 4.19, 0], [-0.2, 0, 5.19]], "born_charges_e": [{"site": "Cs", "mean": 1.45, "tensor": [[1.42, -0.15, -0.06], [-0.06, 1.4, 0.03], [-0.07, 0.41, 1.54]]}, {"site": "Sb", "mean": 3.01, "tensor": [[2.94, 0.52, 0.67], [0.61, 1.81, -1.03], [-0.08, -0.44, 4.28]]}, {"site": "S1", "mean": -0.01, "tensor": [[0.05, -0.79, 0.32], [-0.37, 0.4, -0.15], [0.5, -0.17, -0.47]]}, {"site": "S2", "mean": -1.35, "tensor": [[-2.36, 0.22, 0.1], [0.47, -0.92, -0.05], [0.18, -0.37, -0.77]]}, {"site": "S3", "mean": 0.22, "tensor": [[-0.49, -0.26, 0.03], [0.01, 0.5, 0.42], [-0.05, 0.57, 0.63]]}, {"site": "S4", "mean": -0.16, "tensor": [[0.26, -0.11, -0.29], [-0.21, -0.33, -0.25], [-0.39, -0.07, -0.4]]}, {"site": "S5", "mean": -1.31, "tensor": [[-0.91, 0.58, -0.55], [0.05, -0.83, 0.56], [0.13, -0.42, -2.19]]}, {"site": "S6", "mean": -1.85, "tensor": [[-0.92, 0.34, -0.22], [0.01, -2.02, -0.48], [-0.21, -0.54, -2.61]]}]}, "structure": {"cell": {"a": 5.891, "b": 14.326, "c": 11.452, "beta": 109.07}, "sites": [["Cs", "4e", 0.2333, 0.0899, 0.3132], ["Sb", "4e", 0.4144, 0.0964, 0.8847], ["S", "4e", 0.0832, 0.1906, 0.572], ["S", "4e", 0.16, 0.615, 0.6191], ["S", "4e", 0.2268, 0.7269, 0.7381], ["S", "4e", 0.2576, 0.681, 0.9145], ["S", "4e", 0.2465, 0.0654, 0.6348], ["S", "4e", 0.3796, 0.5706, 0.3756]], "relaxed_in": "r²SCAN+rVV10", "starting_structure": "a calculated one from the Materials Project"}, "ground_state": {"method": "r²SCAN+rVV10", "program": "dft", "energy_above_hull_meV_per_atom": 0, "magnetic_order": "none"}, "notes_on_the_results": {"notes": ["Those differ slightly, which adds to the error of any difference between the runs, and can by itself fail a check.", "The field's k-mesh was a little too coarse. So HSE06's response is corrected by two thirds of the change that r²SCAN shows from that mesh to a converged one, since HSE06's electronic permittivity changed by about that share in our tests. Uncorrected, the mean electronic permittivity is 4.75."]}, "run_times": {"this_property": ["HSE06 single point (32 atoms, 6 k-points): 50 s on 16 vCPUs (Intel Xeon).", "HSE06 DFPT permittivity and Born charges with their ground state (32 atoms, 6 k-points): 23 min on 32 vCPUs (Intel Xeon).", "r²SCAN DFPT permittivity and Born charges with their ground state (32 atoms, 6 k-points): 2.0 min on 16 vCPUs (Intel Xeon).", "r²SCAN DFPT permittivity and Born charges with their ground state (32 atoms, 16 k-points, further k-points of its own for the field's response): 3.0 min on 16 vCPUs (Intel Xeon).", "Together these used 14 vCPU-hours."]}}